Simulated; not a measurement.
{"formula": "La2RuZnC", "space_group": "P4/mmm", "property": "orbital make-up of the electronic states", "method": {"name": "r²SCAN, with Löwdin's projections of the states", "program": "our DFT code", "known_error": "In our tests on 61 crystals, our DFT code and VASP agreed within 0.05 eV on a centre and 1 point on a share nine times in ten, but another choice of orbitals often changes a share by 10 to 60% of itself, and typically moves a centre by 0.1 eV, or by 0.3 for an early metal's d and 0.7 for a metal's p."}, "notes": ["Our DFT code projects the states on free atoms' orbitals, made orthogonal by Löwdin's method, and our own script averages over energy, so counts and shares are approximate.", "A shell's centre is the mean energy of the middle 80% of its filled states, over all its element's atoms, and its marks are the means around their 10% and 90% points. Its count includes its share of the bonds, so a formally empty shell has one too.", "In our tests against measurement (in arXiv:1505.05245 and arXiv:2007.11150), r²SCAN put the d states of Zn and Cd 1.6 to 3.2 eV too high.", "Energies are from the Fermi level, and states are counted down to −12 eV, or −17 for La 5d, Zn 3d and C 2p. A shell may have gaps between its marks, so its centre is a mean and needn't be a level. Weight in a distant band can pull a mark far out, and the centre too.", "Densities of states are of both spins, and are converged to about 5%, except beside narrow peaks and in dips. Those at the Fermi level are averaged over about 0.1 eV, so beside a steep edge they take in its tail.", "The rest of the states lies in shells that aren't named, such as most elements' outer s, or in no orbital, as between the atoms. Most metals' empty p shells aren't projected on, so their neighbours' counts and shares take in part of that weight.", "The d shell of La is wide enough to take in part of the neighbours' states, so its weight in the filled states and at the Fermi level can be too high.", "The f shell of La is empty in the free atom, so its count is mixed in from other states, and its weight in the filled states and at the Fermi level depends much on the projection."], "structure": {"cell": {"a": 5.336, "c": 3.895}, "sites": [["La", "2e", 0, 0.5, 0.5], ["Ru", "1a", 0, 0, 0], ["Zn", "1c", 0.5, 0.5, 0], ["C", "1b", 0, 0, 0.5]], "relaxed_in": "r²SCAN", "starting_structure": "a calculated one from the Alexandria database"}, "values": {"filled_shells": {"La 5d": {"electrons_per_atom": 2.3, "centre_eV": -2.05, "lower_mark_eV": -6.0, "upper_mark_eV": -0.4}, "La 4f": {"electrons_per_atom": 0.2, "centre_eV": -1.64, "lower_mark_eV": -4.9, "upper_mark_eV": -0.3}, "Ru 4d": {"electrons_per_atom": 7.1, "centre_eV": -2.25, "lower_mark_eV": -5.1, "upper_mark_eV": -1.0}, "Zn 3d": {"electrons_per_atom": 10.0, "centre_eV": -7.32, "lower_mark_eV": -7.4, "upper_mark_eV": -7.3}, "C 2p": {"electrons_per_atom": 3.1, "centre_eV": -3.07, "lower_mark_eV": -5.2, "upper_mark_eV": -0.9}}, "states_at_the_fermi_level_per_eV_per_atom": 0.45, "mean_states_per_eV_per_atom_in_ranges_from_the_fermi_level": {"−1.5 to 0 eV": 0.75, "−0.3 to 0 eV": 0.44, "0 to 0.3 eV": 0.5, "0 to 1.5 eV": 0.7}, "shares_at_the_fermi_level_percent": {"La 5d": 49, "Ru 4d": 18, "La 4f": 6, "C 2p": 4, "the rest": 24}, "states_at_the_fermi_level_per_eV_per_atom_of_its_element": {"La 5d": 0.55, "La 4f": 0.062, "Ru 4d": 0.41, "Zn 3d": 0.007, "C 2p": 0.079}}, "ground_state": {"method": "r²SCAN", "program": "our DFT code", "energy_above_hull_meV_per_atom": 65, "magnetic_order": "none"}, "notes_on_the_results": {"notes": ["Within 1.5 eV of the Fermi level the density of states, per eV and atom and averaged over about 0.1 eV, is highest (1.57) at the lower end of that range. Within 1.5 eV of the Fermi level it is lowest (0.44) at −0.15 eV."]}, "run_times": {"this_property": ["Our DFT code, r²SCAN single point with density of states (5 atoms, 441 k-points, 2,448-point k-mesh for the density of states): 22 s on 4 vCPUs (AMD EPYC)."]}}